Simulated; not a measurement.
{"formula": "C3H6ClN3", "space_group": "P2_1/c", "property": "electric field gradients and quadrupole couplings", "method": {"name": "r²SCAN+rVV10", "program": "dft", "known_error": "In our tests on 74 crystals, 83 quadrupole couplings of various elements lay typically 10% from the measured ones, and within 25% four times in five, though small ones can be far off."}, "notes": ["The gradients are for atoms at rest. Vzz is the tensor's principal value of largest size. A coupling is the size of eQVzz/h, for the isotope's tabulated quadrupole moment Q (Stone, IAEA, INDC(NDS)-0833, 2021). A site's number counts its element's sites in the structure's order.", "Our tests had no ²H, and no ¹⁴N in a molecule. Where water or a CH₃, NH₃ or NH₄ group turns, a measured coupling is an average, and can be far smaller.", "The remaining notes are on the crystal's structure and ground state.", "In a crystal of molecules, the gap in r²SCAN+rVV10 was typically 35 to 45% narrower than by G₀W₀ in our tests."], "caution": "Some of these results are doubtful; see the notes after them.", "values": {"sites": {"C1": {"Vzz_1e21_V_per_m2": -2.87, "asymmetry": 0.32}, "C2": {"Vzz_1e21_V_per_m2": -2.52, "asymmetry": 0.31}, "C3": {"Vzz_1e21_V_per_m2": -2.07, "asymmetry": 0.19}, "H1": {"Vzz_1e21_V_per_m2": 2.89, "asymmetry": 0.07, "isotope": "2H", "quadrupole_coupling_size_MHz": 0.2, "highest_NQR_line_MHz": 0.154}, "H2": {"Vzz_1e21_V_per_m2": 2.68, "asymmetry": 0.08, "isotope": "2H", "quadrupole_coupling_size_MHz": 0.185, "highest_NQR_line_MHz": 0.143}, "H3": {"Vzz_1e21_V_per_m2": 2.96, "asymmetry": 0.19, "isotope": "2H", "quadrupole_coupling_size_MHz": 0.205, "highest_NQR_line_MHz": 0.164}, "H4": {"Vzz_1e21_V_per_m2": 2.54, "asymmetry": 0.14, "isotope": "2H", "quadrupole_coupling_size_MHz": 0.176, "highest_NQR_line_MHz": 0.138}, "H5": {"Vzz_1e21_V_per_m2": 3.07, "asymmetry": 0.19, "isotope": "2H", "quadrupole_coupling_size_MHz": 0.212, "highest_NQR_line_MHz": 0.169}, "H6": {"Vzz_1e21_V_per_m2": 2.83, "asymmetry": 0.09, "isotope": "2H", "quadrupole_coupling_size_MHz": 0.196, "highest_NQR_line_MHz": 0.151}, "N1": {"Vzz_1e21_V_per_m2": -5.84, "asymmetry": 0.68, "isotope": "14N", "quadrupole_coupling_size_MHz": 2.88, "highest_NQR_line_MHz": 2.65}, "N2": {"Vzz_1e21_V_per_m2": -3.05, "asymmetry": 0.98, "isotope": "14N", "quadrupole_coupling_size_MHz": 1.51, "highest_NQR_line_MHz": 1.5}, "N3": {"Vzz_1e21_V_per_m2": 12.0, "asymmetry": 0.99, "isotope": "14N", "quadrupole_coupling_size_MHz": 5.93, "highest_NQR_line_MHz": 5.92}, "Cl": {"Vzz_1e21_V_per_m2": 2.86, "asymmetry": 0.58, "Vzz_axis": "towards a neighbouring H", "isotope": "35Cl", "quadrupole_coupling_size_MHz": 5.65, "highest_NQR_line_MHz": 2.98}}}, "structure": {"cell": {"a": 9.33, "b": 4.854, "c": 13.991, "beta": 123.04}, "sites": [["C", "4e", 0.0631, 0.1734, 0.4294], ["C", "4e", 0.0828, 0.5394, 0.874], ["C", "4e", 0.3325, 0.0317, 0.5338], ["H", "4e", 0.0086, 0.136, 0.7061], ["H", "4e", 0.046, 0.7033, 0.59], ["H", "4e", 0.2708, 0.1895, 0.1795], ["H", "4e", 0.3037, 0.7748, 0.9171], ["H", "4e", 0.3699, 0.0028, 0.1347], ["H", "4e", 0.4649, 0.4867, 0.102], ["N", "4e", 0.2204, 0.2128, 0.5284], ["N", "4e", 0.2502, 0.6223, 0.9404], ["N", "4e", 0.2532, 0.0858, 0.1098], ["Cl", "4e", 0.3587, 0.0439, 0.8292]], "relaxed_in": "r²SCAN+rVV10", "starting_structure": "a measured one from the Crystallography Open Database"}, "ground_state": {"method": "r²SCAN+rVV10", "program": "dft", "energy_above_hull_meV_per_atom": 250, "magnetic_order": "none"}, "notes_on_the_results": {"notes": ["By Löwdin's projections, Cl's p orbital along the axis of Vzz holds 1.84 electrons, and the two across it 1.93 each on average. These counts move charge from anions to cations, so they compare only between sites with like neighbours, and to about 0.03 electron. In our tests an imbalance of under 0.2 electron followed the gradient poorly.", "Where the asymmetry is near 1, Vzz's sign and axis say little."]}, "run_times": {"this_property": ["r²SCAN+rVV10 single point with electric field gradients (52 atoms, 84 k-points): 20 s on 16 vCPUs (Intel Xeon).", "r²SCAN+rVV10 single point (52 atoms, 84 k-points): 21 s on 16 vCPUs (AMD EPYC).", "Together these used 11 vCPU-minutes."]}}